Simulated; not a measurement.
{"film": "IrAl", "face": "IrAl(110)", "precursor": "Ir(Me-amd)(CO)2", "co_reactants": ["AlI3", "H2"], "abbreviations": {"HMe-amd": "N,N'-dimethylacetamidine, C4H10N2", "Me-amd": "N,N'-dimethylacetamidinate, C4H9N2"}, "about": "A calculated cycle of thermal atomic layer deposition (ALD), in growth on one face of the film itself, so it says nothing of nucleation on another material. Its values are calculated, and use a measurement only where they say so. The precursor and the process may never have been tried, and volatility wasn't calculated. * marks an adsorbed species, (g) a gas and (s) a solid. Formulas show which atoms are joined, and no multiple bonds.", "caveat": "In rev-vdW-DF2's tests of this slab with Cl, CO and an adatom, a finer k-mesh than the energies' moved an energy of adsorption by up to 0.04 eV (2.2%), a wider cell (where the site was the same) by 0.02 eV (1.0%), and more held layers by 0.08 eV (4.1%), where the percentages are of those energies' mean size.", "series": ["Thermal ALD on IrAl(110) with AlI3 and then H2, in which the metal's precursor changes", "Thermal ALD on IrAl(110) from Ir(Me-amd)(CO)2, in which the co-reactant changes", "Thermal ALD from Ir(Me-amd)(CO)2 and AlI3 and then H2, in which the film or its face changes"], "conditions": "Ir(Me-amd)(CO)2 at 10 Pa for 2 s, then AlI3 at 100 Pa for 10 s, then H2 at 100 Pa for 10 s, each followed by 5 s in vacuum. Single AlI3 units are in equilibrium with larger molecules, which are taken to land as such units with no barrier.", "method": {"slab": "The slab was cut from the crystal at rev-vdW-DF2's lattice (a = 3.006 Å), and is 6.5 Å thick, with its lowest 50% of atoms held and Al and Ir outermost. In rev-vdW-DF2 it had the lowest surface energy, by only 1 to 3%, of 8 endings of 5 low-index faces that aren't polar, each in its smallest cell, at chemical potentials midway between those of the film's equilibria with its two neighbouring solids.", "dft": "Plane-wave PAW DFT in our DFT code. Each adsorbed fragment and each step was calculated alone on a slab about 11 to 14 Å wide. Learned potentials proposed poses and paths, and rev-vdW-DF2 gave the structures and the adsorbates' harmonic vibrations. r²SCAN+rVV10, optB88-vdW and RPBE are single points on those. optB88-vdW is close kin to rev-vdW-DF2, so their agreement shows little. RPBE has no dispersion, and can leave a molecule unbound on those structures, which acts as a false barrier to its landing, so its kinetics means little for bulky precursors.", "network": "The steps were listed by rule: the loss of each ligand, the scissions of small fragments, chosen transfers of H and of ligands, and the ways to volatile products. A step outside that list may be faster. A metal complex or silane that any of our cycles doses is taken only in the pose in which it lands, even where a step makes it on the face. Some have a form that is lower by 0.2 to about 2 eV, so such a step can be far too slow. A larger ligand breaks down only by the one or two routes that a rough search with the learned potential PET-MAD found easiest, and takes H in one order. That choice matters: for one Ru precursor, adding other cycles' carbon fragments cut the growth 7 to 600 times, and the precursor's own deposition thousands of times. The co-reactant by itself runs on all this cycle's steps, which depend on the precursor's ligands, so its own deposit, and whether growth counts as self-limited, can differ greatly between cycles on one face.", "rates": "Harmonic transition-state theory, on the adsorbates' own modes less a saddle's lowest, with those under 50 cm⁻¹ raised to that, and ideal gases with their full entropy. There's no tunnelling, and equivalent paths count once. Diffusion and a molecule's landing in its adsorbed state are assumed to have no barrier. An atom joins or leaves a solid, with no barrier, as a bare adatom. On a flat face a lone one usually lies well above the solid, so the last ligand may leave more easily at a real step or island. A metal atom can also do so with one of the face's O, as at a kink, and in a further run with one halogen. Either can give etching, which may or may not be real. Where DFT's layers of a compound film's own elements, or of Al or Zn, gather into islands, atoms also pass straight between those and the solids, which can speed etching as well as growth, though a step's values are a lone adatom's. Other atoms first have to leave theirs.", "simulation": "Our own mean-field rate equations, with 15 sites a nm² and nothing fitted to measurements, ran from the clean face for up to 100 cycles. Residues can go on building up for thousands, so even a growth that isn't marked as still changing may later fall, or stop. By-products never return, one with a metal, Si or B but no C or H leaves no faster than its vapour pressure in that functional allows (where it isn't also a reactant, and the calculated solids and 100 Pa of O2 can make it up; RPBE's is often many powers of ten above the others', and can give false etching), and the face keeps its structure. In a cycle, residues stay on top and block the face, and a solid that their chemical potentials favour is only noted. The precursor was also run by itself, on the steps that all its cycles on this face share, and once more with its metal's carbides, nitrides, oxides and phosphides free to grow and one atomic layer of the film within reach. Any carbon of its own can also become graphite, with no barrier, in a third such run, and in no other. In those three its own O, and its N except on a nitride, are crowded as its other fragments are. No other solid has a surface of its own, so the model can miss the growth of an oxide that ends a real window. The cycles ended sooner only where they repeated exactly, or were very slow to integrate. Any others are marked as still changing if their deposit varied by over 5% plus 0.005 atoms a nm² in the last 30, unless they swing. A swing's mean can depend on the time steps. The metal and each calculated compound of the film's two elements can grow, with no barrier to nucleation or to mixing, though a bare metal atom reaches a compound only through its pure solid, and one atomic layer of the earlier film can react in each cycle, or in the whole of a reactant's run by itself. Many windows rest on that depth. Bare foreign adatoms that are under 1e-20 a site name no solid, unless the face also holds islands of them, or bare carbon chains.", "crowding": "A fragment's binding weakens as in DFT's layers of it, or of one with the same two or more atoms other than H, and steeply beyond the densest, which a small cell can make too sharp for a large ligand. Any other, and NH3, is raised by the layer's spreading pressure times its van der Waals footprint, and if it's volatile by at most its binding. Any attraction in DFT's layers is left out, unless single atoms gather into islands. A gas with a calculated vapour pressure counts as volatile above 1e-4 Pa, a sharp switch that can itself start or stop the growth. Only this cycle's own layers lend their curves, so another cycle on this face may crowd the same fragment differently. A molecule that may lie on top of the layer takes almost no room, so one that evaporates slowly can pile up past a layer. A metal complex's saddle is raised as its reactants are, and any other by the mean of its two sides. There are no hydrogen bonds between unlike species, so NH3 and H2O are hindered too much. In 5678 of our rev-vdW-DF2 calculations of a fragment or a saddle in a layer of another, made after this rule was chosen, the mean rise was 0.52 eV, and 0.80 eV by this rule, whose mean error was 0.50 eV (77% of the rises' mean size). 40% of those layers were of O, CO, Cl or F, and 75% on pure metals. A full layer can jam, since a step's products need their whole size in it, which can give a false lack of growth. Growth can be very sensitive to those sizes: making one residue 7% smaller cut one cycle's a hundredfold, and giving fragments that differ only in H their own sizes, in place of one, moved some onsets by over 200 K, in several functionals alike. The model also assumes that H crowds only H, that bare metal atoms crowd only each other, that a co-reactant's own O, N, halogen, Si, B, Al or Zn species crowd only each other (but for O beside a halide or oxide precursor), and that all the rest crowd each other. In DFT's layers those groups do crowd each other. The assumption stands in for a real layer's defects and for reactions on top of it, so the groups' amounts can add up to more than a real face holds. One further run has a single group. Where a layer was calculated in two cells, and its lone fragment binds more strongly in the wider one than in the narrower, that gain is left out, as is any smaller repulsion."}, "checks_against_measurements": ["This model missed our pass mark against published processes (70% of each outcome right, and temperatures within 50 K, better than guessing their median and 75% in order). So did an earlier version, whose cases guided its changes. It ran at its own doses, on flat faces, and is fitted to no case, but wasn't built blind to any. Growth counted, self-limited or not, at any temperature that the paper tried, unless one foreign solid stayed favoured. The figures are rev-vdW-DF2's. Its new cases are too few for a pass. Of 6 processes that grew the metal, it grew it in 3, but all of those are just old cases with one more dose. In 6 that grew an oxide or a nitride, it grew no metal, but nothing else either. For 7 precursors, its temperatures of decomposition were a mean 219 K from the published ones (42% of the absolute temperature; +162 K with its sign), or 120 K (23%; +40 K) if their carbon can become graphite, against 85 K for guessing their median. Many of the published ones are only upper bounds, and one is disputed. On the old cases, which are no test of the changes, it grew the metal in 19 of the 24 that did (RPBE in 4, and rev-vdW-DF2 in 2 if every adsorbate crowds every other), and wrongly in 3 of the 11 that didn't. It was off by 78 K (16%; +58 K) in 18 lowest reported temperatures of growth, against 47 K for guessing, and by 267 K (50%; +255 K) in 8 of decomposition, or 126 K (24%; +37 K) with graphite, against 86 K. Temperatures outside 50 to 650 °C count as those ends, and without graphite 9 of the 15 precursors didn't decompose below 650 °C. Most of the processes that grew the metal burn the ligands of Ru, Rh or Ir, and none confirms the model's growth from a chloride, or of a silicide or an aluminide.", "Against the tabulated enthalpies of 26 whole reactions of 12 precursors (halides, carbonyls and RuO₄), for each molecule of precursor, the mean absolute error was 1.57 eV (47% of the mean size) in rev-vdW-DF2, 1.59 (47%) in r²SCAN+rVV10, 1.94 (57%) in optB88-vdW and 1.76 (52%) in RPBE. Every one was too far uphill in every method, so the methods' spread doesn't show this error. VASP repeated three of them in all but RPBE, and was a further 0.05 to 0.36 eV uphill (2% to 13% of the error). In rev-vdW-DF2, 93 differences between them of over 0.3 eV (5.1 on average) were 15% off, and 95% had the right sign. So rev-vdW-DF2 missed our pass mark (0.5 eV and 15%). For 3 that burn two precursors' ligands, the mean absolute error was 5.53 eV (8.9% of the mean size) in rev-vdW-DF2, 4.46 (7.1%) in r²SCAN+rVV10, 5.67 (9.1%) in optB88-vdW and 4.88 (7.8%) in RPBE. So rev-vdW-DF2 missed our pass mark (the same).", "Against 15 barriers of small molecules on Ru, Rh, Ir and NiAl, derived from measurements (three are those of functionals that match molecular beams, one of them RPBE), the mean absolute error was 0.41 eV (46% of the mean size) in rev-vdW-DF2, 0.50 (55%) in r²SCAN+rVV10, 0.35 (39%) in optB88-vdW and 0.16 (18%) in RPBE. On average rev-vdW-DF2 put the 7 from the gas 0.56 eV (77%) too low, the 5 splittings on the surface 0.29 eV (31%) too low and the 3 recombinations 0.28 eV (22%) too high. In rev-vdW-DF2, 29 differences between them of over 0.2 eV (0.87 on average) were 58% off, and 86% had the right sign. So rev-vdW-DF2 missed our pass mark (0.2 eV and 25%, with differences under 50% off and 85% right in sign). RPBE met it. Trends between faces are barely tested. No measured case had a halogen, a precursor or a large ligand, or was on Mo or a silicide.", "Against 9 binding energies of H, O and small molecules on Ru, Rh and Ir, derived from measurements, the mean absolute error was 0.33 eV (29% of the mean size) in rev-vdW-DF2, 0.49 (43%) in r²SCAN+rVV10, 0.33 (29%) in optB88-vdW and 0.29 (25%) in RPBE. In rev-vdW-DF2, all of them were too strong. RPBE's error is mostly that of NH₃ and two alkanes, which it binds too weakly or not at all. In rev-vdW-DF2, 7 differences between them of over 0.2 eV (0.61 on average) were 25% off, and 100% had the right sign. So rev-vdW-DF2 missed our pass mark (0.2 eV and 25%, with differences under 50% off and 85% right in sign). Trends between faces are barely tested. No measured case had a halogen, a precursor or a large ligand, or was on Mo or a compound."], "this_network": {"fragments": 89, "steps": {"with a saddle": 139, "with an estimated top": 3, "dropped, since a fragment of theirs falls apart by itself": 1}, "layers": 20}, "how_steps_are_given": "Each functional's list is the reaction energy and the barrier (electronic, in eV), and log10 of the rate constant per second at 200, 300 and 400 °C. All are for the bare face, and count from reactants that lie apart, so crowding changes them. A rate is the constant times each reactant's coverage, and a landing's is for one site at its dose's pressure. The bonds and the prefactor are rev-vdW-DF2's, and the prefactor goes with the electronic barrier at 300 °C. The lists of fastest steps rank only scissions, chosen transfers and desorption, and not additions or most other reverse steps, which may be faster.", "cycle": {"simulation": "rev-vdW-DF2's at 125 °C", "outcome": "self-limited growth, with solid Al2O3 favoured", "its last cycle's balance for each Ir atom, to two figures, without traces but with side reactions, which an endless supply of gas can make huge": "Ir(Me-amd)(CO)2(g) + 0.66 [AlI3]2(g) → IrAl(s) + 0.24 Al(Me-amd)I2(g) + 0.078 AlI3(g) + 0.76 CH3NC(CH3)NCH2(g) + 2 CO(g) + 0.38 H2(g) + 1.6 I2(g)", "doubt": "For its gases to leave at 125 °C, the model's crowding has to weaken their binding: I2's by at least 2.2 eV and CH3NC(CH3)NCH2's by at least 1.2 eV. On a real face they may stay, or react in another way.", "route": "One closed route along that cycle's net flows, for one unit of IrAl. Others run beside it, so its net reaction needn't be the balance. On balance this route takes up no H2.", "net": {"reaction": "Ir(Me-amd)(CO)2(g) + 1/2 [AlI3]2(g) → IrAl(s) + CH3NC(CH3)NCH2(g) + 2 CO(g) + 1/2 H2(g) + 3/2 I2(g)", "electronic energy, and free energy at 200, 300 and 400 °C with each gas at 1 bar, in eV": {"rev-vdW-DF2": [3.95, 1.42, 0.97, 0.52], "r²SCAN+rVV10": [4.23, 1.71, 1.26, 0.8], "optB88-vdW": [4.06, 1.53, 1.08, 0.63], "RPBE": [3.8, 1.27, 0.82, 0.37]}, "agreement": "The functionals agree on the sign at 300 °C, where they differ by up to 0.44 eV, or 43% of its mean size.", "by_other_methods": {"about": "Enthalpy at 298 K, partly from measurement. The gases and the solid's free atoms are in each method, in Gaussians, with rev-vdW-DF2's vibrations. The atoms condense by their elements' measured enthalpies of sublimation (CRC Handbook, 2000), and a compound forms from its elements in rev-vdW-DF2. It has no spin–orbit coupling, whose lowering of a heavy atom would put deposition further downhill. No rate or simulation uses it. Against the tabulated enthalpies of 12 reductions of gaseous halides and oxides by H₂, the mean absolute error was 0.46 eV (20% of the mean size) in ωB97M-V, 0.55 (23%) in ωB97M(2) and 0.35 (15%) in CCSD(T). So ωB97M-V missed our pass mark (0.5 eV and 15%). On the 26 reactions by which the slabs' methods were checked, the mean absolute error was 0.72 eV (21% of the mean size) in ωB97M-V, 0.85 (25%) in ωB97M(2) and 0.32 (9.4%) in CCSD(T). On the 3 that burn ligands, the mean absolute error was 1.68 eV (2.7% of the mean size) in ωB97M-V, 1.68 (2.7%) in ωB97M(2) and 0.32 (2.1%) in CCSD(T) (on the 1 that gave a value). No scored case had Rh or Ir.", "enthalpy_at_25_°C_eV": {"CCSD(T)": 3.84, "ωB97M-V": 3.49, "ωB97M(2)": 4.37}}}, "doses": [{"dose": "Ir(Me-amd)(CO)2", "sum": "Ir(Me-amd)(CO)2(g) → Ir(s) + CH3NC(CH3)NCH2(g) + 2 CO(g) + 1/2 H2(g)", "steps": [{"step": "Ir(Me-amd)(CO)2(g) → Ir(Me-amd)(CO)2*", "rev-vdW-DF2": [-3.05, 0.0, 3.6, 3.6, 3.6], "r²SCAN+rVV10": [-3.48, 0.0, 3.6, 3.6, 3.6], "optB88-vdW": [-3.04, 0.0, 3.6, 3.6, 3.6], "RPBE": [-0.93, 0.0, 3.6, 3.2, 2.2]}, {"step": "Ir(Me-amd)(CO)2* → Ir(CH3NC(CH3)NCH2)(CO)2* + H*", "rev-vdW-DF2": [-0.12, 0.65, 8.5, 9.4, 10.1], "r²SCAN+rVV10": [-0.2, 0.59, 9.2, 10.0, 10.6], "optB88-vdW": [0.03, 0.8, 6.9, 8.2, 9.0], "RPBE": [-0.15, 0.54, 9.7, 10.4, 11.0], "bonds_at_the_saddle": "C–H 1.79 Å", "log10_prefactor": 15.2}, {"step": "Ir(CH3NC(CH3)NCH2)(CO)2* → Ir(CO)2* + CH3NC(CH3)NCH2*", "rev-vdW-DF2": [-0.66, 0.48, 7.3, 8.2, 8.8], "r²SCAN+rVV10": [-0.68, 0.56, 6.5, 7.5, 8.2], "optB88-vdW": [-0.78, 0.45, 7.7, 8.5, 9.1], "RPBE": [-0.76, 0.68, 5.2, 6.5, 7.4], "bonds_at_the_saddle": "Ir–N 2.79 Å", "log10_prefactor": 12.4}, {"step": "CH3NC(CH3)NCH2* → CH3NC(CH3)NCH2(g)", "rev-vdW-DF2": [2.9, 2.9, -10.4, -5.2, -1.6], "r²SCAN+rVV10": [3.21, 3.21, -13.7, -7.9, -3.9], "optB88-vdW": [2.87, 2.87, -10.2, -5.0, -1.4], "RPBE": [1.44, 1.44, 5.1, 7.6, 9.3], "log10_prefactor": 20.3}, {"step": "Ir(CO)2* → Ir(CO)* + CO*", "rev-vdW-DF2": [0.03, 0.57, 6.6, 7.6, 8.3], "r²SCAN+rVV10": [0.0, 0.54, 6.9, 7.8, 8.5], "optB88-vdW": [0.04, 0.63, 5.9, 7.1, 7.8], "RPBE": [0.02, 0.74, 4.8, 6.1, 7.0], "bonds_at_the_saddle": "Ir–C 2.59 Å", "log10_prefactor": 12.6}, {"step": "Ir(CO)* → Ir* + CO*", "rev-vdW-DF2": [0.16, 0.66, 5.6, 6.8, 7.7], "r²SCAN+rVV10": [0.14, 0.62, 6.0, 7.2, 8.0], "optB88-vdW": [0.18, 0.73, 4.9, 6.2, 7.2], "RPBE": [0.21, 0.85, 3.6, 5.1, 6.2], "bonds_at_the_saddle": "Ir–C 2.38 Å", "log10_prefactor": 12.6}, {"step": "CO* → CO(g)", "times": "2", "rev-vdW-DF2": [2.19, 2.19, -6.7, -2.8, -0.1], "r²SCAN+rVV10": [2.42, 2.42, -9.0, -4.7, -1.7], "optB88-vdW": [2.11, 2.11, -5.8, -2.0, 0.6], "RPBE": [1.85, 1.85, -3.1, 0.2, 2.5], "log10_prefactor": 16.5}, {"step": "2 H* → H2*, with no saddle by assumption", "times": "1/2", "note": "Many starts of H2* fell apart as they relaxed on the learned potential PET-MAD, so the simulation lets it split and rejoin with no saddle, beside any path that has one. DFT didn't test that.", "reaction_energy_eV": {"rev-vdW-DF2": 1.2, "r²SCAN+rVV10": 1.43, "optB88-vdW": 1.09, "RPBE": 1.04}}, {"step": "H2* → H2(g)", "times": "1/2", "rev-vdW-DF2": [0.04, 0.04, 11.7, 11.6, 11.5], "r²SCAN+rVV10": [0.04, 0.04, 11.7, 11.6, 11.5], "optB88-vdW": [0.06, 0.06, 11.5, 11.5, 11.4], "RPBE": [-0.01, 0.0, 12.2, 12.0, 11.9], "log10_prefactor": 11.9}, {"step": "Ir* → Ir(s)", "reaction_energy_eV": {"rev-vdW-DF2": -1.71, "r²SCAN+rVV10": -1.82, "optB88-vdW": -1.55, "RPBE": -1.53}}]}, {"dose": "AlI3", "sum": "Ir(s) + 1/2 [AlI3]2(g) → IrAl(s) + 3/2 I2(g)", "steps": [{"step": "[AlI3]2(g) → 2 AlI3*", "times": "1/2", "rev-vdW-DF2": [-5.51, 0.0, 3.1, 1.4, 0.2], "r²SCAN+rVV10": [-6.08, 0.0, 4.0, 2.5, 1.1], "optB88-vdW": [-5.34, 0.0, 3.4, 1.7, 0.4], "RPBE": [-3.3, 0.0, -0.9, -1.9, -2.6]}, {"step": "AlI3* → AlI* + 2 I*, with no saddle by assumption", "note": "Many starts of AlI3* fell apart as they relaxed on the learned potential PET-MAD, so the simulation lets it split and rejoin with no saddle, beside any path that has one. DFT didn't test that.", "reaction_energy_eV": {"rev-vdW-DF2": -0.53, "r²SCAN+rVV10": -0.68, "optB88-vdW": -0.4, "RPBE": -0.55}}, {"step": "AlI* → Al* + I*", "rev-vdW-DF2": [0.22, 0.58, 6.2, 7.2, 8.0], "r²SCAN+rVV10": [0.24, 0.65, 5.4, 6.6, 7.4], "optB88-vdW": [0.33, 0.61, 5.9, 7.0, 7.8], "RPBE": [0.63, 0.87, 3.1, 4.7, 5.8], "bonds_at_the_saddle": "Al–I 2.78 Å", "log10_prefactor": 12.3}, {"step": "Ir(s) + Al* → IrAl(s)", "reaction_energy_eV": {"rev-vdW-DF2": -0.97, "r²SCAN+rVV10": -1.13, "optB88-vdW": -0.99, "RPBE": -1.17}}, {"step": "2 I* → I2(g)", "times": "3/2", "note": "No minimum was found for I2*, whose pieces stand for it.", "rev-vdW-DF2": [3.62, 3.62, -22.3, -15.7, -11.1], "r²SCAN+rVV10": [4.08, 4.08, -27.1, -19.7, -14.6], "optB88-vdW": [3.49, 3.49, -20.9, -14.6, -10.2], "RPBE": [2.67, 2.67, -12.2, -7.4, -4.0], "log10_prefactor": 16.1}]}]}, "competing_reactions": {"fastest_steps_of_each_reactant_and_ligand": {"Ir(Me-amd)(CO)2*": [{"step": "Ir(Me-amd)(CO)2* → Ir(CO)2* + Me-amd*", "rev-vdW-DF2": [-0.37, 0.19, 10.6, 10.9, 11.2], "r²SCAN+rVV10": [-0.43, 0.18, 10.8, 11.1, 11.3], "optB88-vdW": [-0.33, 0.25, 9.9, 10.4, 10.7], "RPBE": [-0.66, 0.18, 10.7, 11.0, 11.3], "bonds_at_the_saddle": "Ir–N 2.62 Å", "log10_prefactor": 12.6}, {"step": "Ir(Me-amd)(CO)2* → Ir(Me-amd)(CO)* + CO*", "rev-vdW-DF2": [-0.78, 0.4, 9.9, 10.6, 11.1], "r²SCAN+rVV10": [-0.95, 0.37, 10.2, 10.9, 11.3], "optB88-vdW": [-0.71, 0.44, 9.5, 10.2, 10.8], "RPBE": [-0.84, 0.01, 13.0, 13.1, 13.1], "bonds_at_the_saddle": "Ir–C 2.87 Å", "log10_prefactor": 14.1}, {"step": "Ir(Me-amd)(CO)2* → Ir(CH3NC(CH3)NCH2)(CO)2* + H*", "values": "as above"}, {"step": "Ir(Me-amd)(CO)2* → Ir(Me-amd)(CO)2(g)", "rev-vdW-DF2": [3.05, 3.05, -10.7, -5.2, -1.3], "r²SCAN+rVV10": [3.48, 3.48, -15.3, -9.0, -4.6], "optB88-vdW": [3.04, 3.04, -10.6, -5.1, -1.3], "RPBE": [0.93, 0.93, 11.9, 13.1, 13.1], "log10_prefactor": 21.6}], "AlI3*": [{"step": "AlI3* → AlI* + 2 I*, with no saddle by assumption", "values": "as above"}, {"step": "AlI3* → AlI2* + I*", "rev-vdW-DF2": [-0.03, 0.03, 12.0, 12.1, 12.1], "r²SCAN+rVV10": [-0.07, 0.01, 12.3, 12.3, 12.3], "optB88-vdW": [0.04, 0.05, 11.8, 11.9, 12.0], "RPBE": [-0.06, 0.06, 11.7, 11.9, 11.9], "bonds_at_the_saddle": "Al–I 3.28 Å", "log10_prefactor": 12.4}, {"step": "AlI3* → AlI3(g)", "rev-vdW-DF2": [3.26, 3.26, -16.5, -10.7, -6.6], "r²SCAN+rVV10": [3.6, 3.6, -20.2, -13.7, -9.2], "optB88-vdW": [3.19, 3.19, -15.7, -10.0, -6.0], "RPBE": [1.97, 1.97, -2.7, 0.7, 3.1], "log10_prefactor": 18.0}], "H2*": [{"step": "H2* → 2 H*, with no saddle by assumption", "note": "Many starts of H2* fell apart as they relaxed on the learned potential PET-MAD, so the simulation lets it split and rejoin with no saddle, beside any path that has one. DFT didn't test that.", "reaction_energy_eV": {"rev-vdW-DF2": -1.2, "r²SCAN+rVV10": -1.43, "optB88-vdW": -1.09, "RPBE": -1.04}}, {"step": "H2* → H2(g)", "values": "as above"}, {"step": "H2* → 2 H*", "rev-vdW-DF2": [-1.2, 0.11, 10.2, 10.4, 10.5], "r²SCAN+rVV10": [-1.43, 0.03, 11.0, 11.0, 11.1], "optB88-vdW": [-1.09, 0.13, 10.0, 10.2, 10.3], "RPBE": [-1.04, 0.21, 9.1, 9.5, 9.8], "bonds_at_the_saddle": "H–H 0.77 Å", "log10_prefactor": 11.3}], "Me-amd*": [{"step": "Me-amd* → CH3NC(CH3)NCH2* + H*", "rev-vdW-DF2": [-0.42, 0.67, 7.1, 8.1, 8.8], "r²SCAN+rVV10": [-0.45, 0.64, 7.3, 8.3, 9.0], "optB88-vdW": [-0.41, 0.69, 6.8, 7.9, 8.6], "RPBE": [-0.24, 0.83, 5.4, 6.7, 7.6], "bonds_at_the_saddle": "C–H 1.40 Å", "log10_prefactor": 14.0}], "CO*": [{"step": "CO* → CO(g)", "values": "as above"}, {"step": "CO* → C* + O*", "rev-vdW-DF2": [1.5, 2.81, -17.1, -12.0, -8.4], "r²SCAN+rVV10": [1.54, 3.0, -19.1, -13.7, -9.8], "optB88-vdW": [1.4, 2.82, -17.2, -12.1, -8.5], "RPBE": [2.09, 3.19, -21.1, -15.4, -11.3], "bonds_at_the_saddle": "C–O 1.79 Å", "log10_prefactor": 12.7}]}, "the_precursor_alone": {"about": "One dose and purge of the precursor on the clean face at 400 °C, in rev-vdW-DF2's simulation.", "gases_given_off_less_taken_up_per_nm2": {"CO(g)": 6500, "Ir(Me-amd)(CO)2(g)": -3200, "CH3NC(CH3)NCH2(g)": 3200, "H2(g)": 1700, "HCN(g)": 94, "C2H2(g)": 42, "HMe-amd(g)": 0.3}, "left_on_each_nm2": {"C2*": 5.1, "Al(Me-amd)*": 2.6, "CN*": 0.82, "Ir*": 0.068}, "one_of_its_routes": "Ir(Me-amd)(CO)2(g) → Ir(s) + CH3NC(CH3)NCH2(g) + 2 CO(g) + 1/2 H2(g)", "steps": [{"step": "Ir(Me-amd)(CO)2(g) → Ir(Me-amd)(CO)2*", "values": "as above"}, {"step": "Ir(Me-amd)(CO)2* → Ir(Me-amd)(CO)* + CO*", "values": "as above"}, {"step": "Ir(Me-amd)(CO)* → Ir(CO)* + Me-amd*", "rev-vdW-DF2": [0.44, 0.5, 7.7, 8.6, 9.2], "r²SCAN+rVV10": [0.51, 0.55, 7.2, 8.2, 8.9], "optB88-vdW": [0.42, 0.47, 8.0, 8.9, 9.5], "RPBE": [0.2, 0.45, 8.1, 9.0, 9.6], "bonds_at_the_saddle": "Ir–N 2.89 Å", "log10_prefactor": 13.0}, {"step": "Me-amd* → CH3NC(CH3)NCH2* + H*", "values": "as above"}, {"step": "CH3NC(CH3)NCH2* → CH3NC(CH3)NCH2(g)", "values": "as above"}, {"step": "Ir(CO)* → Ir* + CO*", "values": "as above"}, {"step": "CO* → CO(g)", "times": "2", "values": "as above"}, {"step": "2 H* → H2*, with no saddle by assumption", "times": "1/2", "values": "as above"}, {"step": "H2* → H2(g)", "times": "1/2", "values": "as above"}, {"step": "Ir* → Ir(s)", "values": "as above"}]}, "by_thermodynamics": {"about": "Each reactant's most favourable overall reaction by itself or with the film, whatever its rate, among the calculated solids and this network's gases, by rev-vdW-DF2's free energy at 300 °C.", "Ir(Me-amd)(CO)2": {"reaction": "10/3 IrAl(s) + Ir(Me-amd)(CO)2(g) → 2/3 Al2O3(s) + 2 AlN(s) + 13/3 Ir(s) + 15/4 C(s) + 9/4 CH4(g)", "electronic energy, and free energy at 200, 300 and 400 °C with each gas at 1 bar, in eV": {"rev-vdW-DF2": [-9.59, -9.57, -9.53, -9.49], "r²SCAN+rVV10": [-10.18, -10.16, -10.12, -10.07], "optB88-vdW": [-10.24, -10.21, -10.17, -10.13], "RPBE": [-6.48, -6.45, -6.41, -6.37]}, "agreement": "The functionals agree on the sign at 300 °C, where they differ by up to 3.76 eV, or 42% of its mean size."}, "AlI3": "none", "H2": "none"}, "decomposition_in_the_gas": {"method": "Single points in Gaussian bases in our DFT code, on PBE0-D3(BJ) structures, for the single steps that a search with the learned potential OrbMol-v2 found likeliest. Saddles have transition-state theory's rates, and bonds that break without one a ceiling, from rejoining at every collision. The rates are for 10 Pa of the vapour in 100 Pa of N2, and are forward ones alone, so less is lost where the products rejoin. Surfaces, chains and routes of several steps aren't counted, and can be far faster. Against 5 measured rates of silanes' and aluminium alkyls' eliminations at high pressure, the rates were off by a mean factor of 18.1 in ωB97M-V, 19.8 in PBE0-D3(BJ) and 86.0 in r²SCAN-D4. As free-energy barriers, in ωB97M-V, 8 differences between them of over 0.2 eV (0.68 on average) were 29% off, and 100% had the right sign. So ωB97M-V missed our pass mark (tenfold, with differences under 50% off and 85% right in sign). No transition metal's rate was checked, nor the slowing at low pressure. These rates aren't in the simulation.", "Ir(Me-amd)(CO)2": {"fastest_at_400_°C": "Ir(Me-amd)(CO)2 → Ir(Me-amd)(CO) + CO", "log10 of a ceiling on the calculated channels' forward rate per second at 200, 300 and 400 °C": {"ωB97M-V": [-10.6, -5.5, -1.9], "PBE0-D3(BJ)": [-13.8, -8.2, -4.2], "r²SCAN-D4": [-14.9, -9.1, -5.0], "ωB97M(2)": [-12.5, -7.1, -3.3], "CCSD(T)": [-11.4, -6.2, -2.5]}}, "AlI3": {"fastest_at_400_°C": "AlI3 → AlI2 + I", "log10 of a ceiling on the calculated channels' forward rate per second at 200, 300 and 400 °C": {"ωB97M-V": [-21.0, -15.3, -11.3], "PBE0-D3(BJ)": [-20.9, -15.2, -11.2], "r²SCAN-D4": [-20.4, -14.8, -10.9], "ωB97M(2)": [-22.0, -16.1, -12.0], "CCSD(T)": [-21.9, -16.1, -12.0]}, "notes_on_the_results": {"doubts": ["The splitting of Al2I6 isn't counted as decomposition. In ωB97M-V, 14.1% of the formula units in 10 Pa are single AlI3 at 100 °C, and 100% at 400 °C. The total lacks their reactions with each other, and the oligomers' own channels."]}}, "H2": {"fastest_at_400_°C": "H2 → 2 H", "log10 of a ceiling on the calculated channels' forward rate per second at 200, 300 and 400 °C": {"ωB97M-V": [-39.8, -31.6, -25.8], "PBE0-D3(BJ)": [-38.0, -30.1, -24.5], "r²SCAN-D4": [-39.4, -31.3, -25.6], "ωB97M(2)": [-39.8, -31.6, -25.8], "CCSD(T)": [-40.2, -31.9, -26.1]}}}}, "simulated_growth": {"about": "Simulated every 25 °C. Growth is the metal's atoms a nm² in the last cycle, and counts from 0.15. It's unlimited, as in chemical vapour deposition, if it's over 30 or if a dose of the precursor by itself still deposits over a quarter as much after 200 to 1,900 s of it, on the shared steps, which lack any traps or routes that this cycle's add. That deposit may then still be changing, by tenfold or more. What one reactant deposits otherwise is named at about that share, and etching is a net loss of the metal. Such rates assume an endless supply of gas. Self-limited growth needn't be saturated, since the cycle may clear the residues that stop a reactant by itself. A window is where growth is self-limited, the metal's share of the deposit is within 9 at.% of the film's, the precursor doesn't go on depositing with its residues, and no foreign solid is named. One is named only if it's favoured at the end of every dose (in unlimited growth, of the precursor's), among the elements and the incomplete set of compounds, nearly all binary, that were calculated. The face also has to hold over one atom a nm² of each of its foreign elements, even if only in whole ligands, so a solid may be favoured within a window too. Of several, the one that gains most for each of its atoms is named, though another may be more stable. Where the cycles swing, and no solid passes that test in all of them, one that passes it in over half of them is named. Wherever growth passed those tests as self-limited, up to five cycles were also run with the precursor's dose 100 times as long, and likewise with that of any co-reactant with Al or Zn. The precursor's part of a deposit is its metal, and that co-reactant's is all the rest. Unless that part was then under 4.5 atoms a nm², or under 7.5 times the usual growth, whole runs followed with the dose 10 and 100 times as long, and one that swings gives its mean. A rise from one length to the next is steep if each usual dose's length adds over 0.15 atoms a nm², and over a quarter of the usual growth. Growth doesn't count as self-limited where that part passes 45 atoms a nm² (80 for the precursor on a metal, with a co-reactant of Si or B, or with one of Al or Zn where the precursor alone deposits under 0.15) with or after a steep rise, even if it then levels off. Where the hundredfold dose gave under 45, but over 13.5 and over 22.5 times the usual growth, a dose 1,000 times as long was run too, which counts only if its own rise is steep. All those runs start from the clean face, which a longer dose can poison sooner, so a rise can be missed. The amounts are given up to 400 °C, and not for the further runs. All four functionals put every checked deposition from a halide, a carbonyl or RuO4 too far uphill, by about half of its enthalpy's mean size, so a lack of growth, or etching, may be false even where they agree.", "doubt": "Any metal from the precursor by itself grows at this compound face's rates, though it would soon cover the face, so such growth may be false. As the precursor lands, a ligand already lets go of much of its hold on the metal, so its binding includes that, and its first barriers aren't those of the whole molecule. Whether a search finds such a form is partly chance, and can make similar precursors' binding differ by over 2 eV. The precursor's carbon has no sink in the model's main runs, so any that stays shuts the face, and limits the growth by assumption. A lack of deposition by the precursor alone, or a window's upper end, is therefore no sign that it's stable. In the other limit, if its carbon can also become graphite with no barrier, which may be too easy, the precursor alone first goes on depositing at 125 °C in rev-vdW-DF2. Only bare C atoms and chains become graphite, so any other fragments can jam the face, and delay that by over 100 K. Growth counts as self-limited at 175 °C in r²SCAN+rVV10, though it's unlimited at a lower temperature. Only thresholds tell the two apart, so it may still rise in step with the dose.", "rev-vdW-DF2": {"outcomes": {"50 °C": "no growth of IrAl", "75 °C": "no growth of IrAl, with solid Al2O3 favoured", "100 to 125 °C": "self-limited growth, with solid Al2O3 favoured", "150 to 175 °C": "unlimited growth, with solid AlN favoured", "200 to 650 °C": "unlimited growth, with solid C favoured"}, "°C": [100, 150, 200, 250, 300, 350, 400], "Ir in a cycle": [0.17, 3.3, 21, 210, 970, 2400, 3200], "Al in a cycle": [0.17, 3.3, 21, 210, 970, 2400, 3200], "Ir from the precursor alone, with no sink for its carbon": [0.029, 1.5, 12, 130, 890, 2400, 3200], "Ir from the precursor alone, if its residues can form solids, and its carbon graphite, with no barrier": [0.029, 1.7, 14, 160, 1200, 4400, 10000], "atoms a nm² in a cycle with longer doses of Ir(Me-amd)(CO)2": {"125 °C": {"times as long": [1, 10, 100], "Ir": [1.2, 1.8, 8.5], "Al": [1.2, 1.8, 4.8]}}, "C left in broken ligands by its first dose": [0.24, 0.43, 1.4, 8.2, 8.8, 9.5, 11], "at_75_°C_where_the_cycles_give_no_growth": {"left_on_each_nm2": {"H*": 7.6, "Ir(CO)2*": 3.7, "I*": 3.1, "AlI3*": 1.2}, "most_limiting_step": "Ir(CO)* → Ir* + CO*, in the dose and purge of H2. Its barrier on the bare face is 0.66 eV. Made ten times faster both ways, it raises the growth a few cycles later from 0.011 to 0.04, the most of 10 tried that pile up no residue. Over the last 20 of 200 more cycles the mean growth is 0.039 with that haste, and 0.011 without. It makes a bare adatom, which real growth may not need."}}, "r²SCAN+rVV10": {"outcomes": {"50 °C": "no growth of IrAl", "75 to 100 °C": "no growth of IrAl, with solid Al2O3 favoured", "125 °C": "self-limited growth, with solid Al2O3 favoured", "150 °C": "unlimited growth, with solid AlN favoured", "175 °C": "self-limited growth, with solid AlN favoured", "200 to 275 °C": "unlimited growth, with solid AlN favoured", "300 to 650 °C": "unlimited growth, with solid C favoured"}, "°C": [100, 150, 200, 250, 300, 350, 400], "Ir in a cycle": [0.029, 0.99, 6.4, 54, 300, 1400, 3400], "Al in a cycle": [0.029, 0.97, 6.4, 54, 300, 1400, 3400], "Ir from the precursor alone, with no sink for its carbon": [0.0056, 0.3, 2.4, 32, 270, 1300, 3400], "Ir from the precursor alone, if its residues can form solids, and its carbon graphite, with no barrier": [0.0056, 0.37, 2.5, 41, 350, 1900, 6300], "atoms a nm² in a cycle with longer doses of Ir(Me-amd)(CO)2": {"175 °C": {"times as long": [1, 10, 100], "Ir": [3.0, 7.9, 51], "Al": [3.0, 6.2, 6.1]}}, "still_changing_in_the_last_cycle": "150 °C", "C left in broken ligands by its first dose": [1.5, 1.1, 2.3, 8.7, 8.5, 8.5, 9.4], "at_100_°C_where_the_cycles_give_no_growth": {"left_on_each_nm2": {"H*": 13, "I*": 5.5, "Ir(CO)2*": 3.6, "CO*": 0.33}, "most_limiting_step": "CO* → CO(g), in the dose and purge of Ir(Me-amd)(CO)2. Its barrier on the bare face is 2.42 eV. Made ten times faster both ways, it raises the growth a few cycles later from 0.029 to 0.087, the most of 9 tried that pile up no residue. Over the last 20 of 200 more cycles the mean growth is 0.087 with that haste, and 0.029 without."}}, "optB88-vdW": {"outcomes": {"50 °C": "no growth of IrAl", "75 to 100 °C": "no growth of IrAl, with solid Al2O3 favoured", "125 °C": "unlimited growth, with solid Al2O3 favoured", "150 °C": "unlimited growth, with solid C favoured", "175 to 250 °C": "unlimited growth, with solid AlN favoured", "275 to 650 °C": "unlimited growth, with solid C favoured"}, "°C": [100, 150, 200, 250, 300, 350, 400], "Ir in a cycle": [0.12, 3.9, 23, 300, 390, 460, 560], "Al in a cycle": [0.12, 3.8, 23, 300, 390, 460, 560], "Ir from the precursor alone, with no sink for its carbon": [0.024, 1.5, 10, 86, 160, 140, 120], "Ir from the precursor alone, if its residues can form solids, and its carbon graphite, with no barrier": [0.024, 1.6, 14, 150, 580, 1400, 3300], "C left in broken ligands by its first dose": [0.3, 0.036, 0.31, 6.1, 9.7, 10, 11], "at_100_°C_where_the_cycles_give_no_growth": {"left_on_each_nm2": {"I*": 4.6, "H*": 3.7, "Ir(CO)2*": 3.6, "AlI3*": 0.57}, "most_limiting_step": "Ir(CO)* → Ir* + CO*, in the dose and purge of AlI3. Its barrier on the bare face is 0.73 eV. Made ten times faster both ways, it raises the growth a few cycles later from 0.12 to 0.36, the most of 10 tried that pile up no residue. Over the last 20 of 200 more cycles the mean growth is 0.36 with that haste, and 0.12 without. It makes a bare adatom, which real growth may not need."}}, "RPBE": {"outcomes": {"50 to 100 °C": "no growth of IrAl", "125 to 150 °C": "unlimited growth", "175 to 275 °C": "unlimited growth, with solid C favoured", "300 to 325 °C": "unlimited growth", "350 to 500 °C": "unlimited growth, with solid C favoured", "525 to 650 °C": "unlimited growth"}, "°C": [100, 150, 200, 250, 300, 350, 400], "Ir in a cycle": [0.034, 0.48, 3.9, 20, 63, 170, 430], "Al in a cycle": [0.034, 0.48, 3.9, 20, 63, 170, 430], "Ir from the precursor alone, with no sink for its carbon": [0.02, 0.27, 3.4, 19, 63, 170, 420], "Ir from the precursor alone, if its residues can form solids, and its carbon graphite, with no barrier": [0.02, 0.27, 3.4, 19, 63, 170, 430], "C left in broken ligands by its first dose": [0, 0, 0, 0, 0, 0, 0], "at_100_°C_where_the_cycles_give_no_growth": {"left_on_each_nm2": {"CO*": 3.9, "I*": 3.9, "H*": 0.63, "Ir(CO)2*": 0.49}, "most_limiting_step": "CO* → CO(g), in the dose and purge of AlI3. Its barrier on the bare face is 1.85 eV. Made ten times faster both ways, it raises the growth a few cycles later from 0.034 to 0.091, the most of 11 tried that pile up no residue. Over the last 20 of 200 more cycles the mean growth is 0.091 with that haste, and 0.034 without."}}, "rev-vdW-DF2, if every adsorbate crowds every other": {"50 °C": "no growth of IrAl", "75 °C": "no growth of IrAl, with solid Al2O3 favoured", "100 °C": "self-limited growth, off the film's composition, with solid Al2O3 favoured", "125 °C": "unlimited growth, off the film's composition, with solid Al2O3 favoured", "150 to 175 °C": "unlimited growth", "200 to 225 °C": "growth, off the film's composition; the deposit rises steeply with a longer dose of Ir(Me-amd)(CO)2, to several layers", "250 to 325 °C": "unlimited growth, off the film's composition, with solid C favoured", "350 °C": "unlimited growth, with solid C favoured", "375 °C": "unlimited growth, off the film's composition, with solid C favoured", "400 to 650 °C": "unlimited growth, with solid C favoured"}, "rev-vdW-DF2, if a metal atom can join or leave the film with one halogen, as at a kink": {"50 °C": "no growth of IrAl", "75 °C": "no growth of IrAl, with solid Al2O3 favoured", "100 to 125 °C": "self-limited growth, with solid Al2O3 favoured", "150 to 175 °C": "unlimited growth, with solid AlN favoured", "200 to 650 °C": "unlimited growth, with solid C favoured"}}, "one_simulated_cycle": {"about": "Cycle 100 of rev-vdW-DF2's simulation at 125 °C, on each nm². Only the largest amounts are given.", "doses": [{"dose": "Ir(Me-amd)(CO)2", "gases_given_off_less_taken_up": {"CO(g)": 2.0, "Ir(Me-amd)(CO)2(g)": -1.2, "CH3NC(CH3)NCH2(g)": 0.88, "H2(g)": 0.68, "Al(Me-amd)I2(g)": 0.28}, "left_after_its_purge": {"I*": 5.5, "H*": 3.7, "Ir(CO)2*": 3.3, "CO*": 0.42, "CN*": 0.27}, "change_in_solids": {"Ir(s)": 0.3, "IrAl(s)": -0.053}}, {"dose": "AlI3", "gases_given_off_less_taken_up": {"I2(g)": 1.9, "[AlI3]2(g)": -0.77, "H2(g)": 0.49, "CO(g)": 0.17, "AlI3(g)": -0.031}, "left_after_its_purge": {"I*": 4.4, "Ir(CO)2*": 2.8, "H*": 2.8, "CO*": 1.3, "AlI3*": 0.63, "CN*": 0.29}, "change_in_solids": {"IrAl(s)": 0.81, "Ir(s)": -0.3}}, {"dose": "H2", "gases_given_off_less_taken_up": {"H2(g)": -0.71, "CO(g)": 0.14, "AlI3(g)": 0.12}, "left_after_its_purge": {"I*": 5.4, "H*": 4.1, "Ir(CO)2*": 2.4, "CO*": 1.9, "CN*": 0.26, "AlI3*": 0.21}, "change_in_solids": {"IrAl(s)": 0.41}}]}, "simulated_window_up_to_400_°C": {"rev-vdW-DF2": "none", "r²SCAN+rVV10": "none", "optB88-vdW": "none", "RPBE": "none", "agreement": "No functional has one.", "rev-vdW-DF2, if every adsorbate crowds every other": "none", "rev-vdW-DF2, if a metal atom can join or leave the film with one halogen, as at a kink": "none", "self-limited growth, without the window's other conditions": {"rev-vdW-DF2": "100 to 125 °C", "r²SCAN+rVV10": "125 and 175 °C", "optB88-vdW": "none", "RPBE": "none"}}}